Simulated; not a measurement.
{"formula": "AgInTe2", "space_group": "I-42d", "property": "relaxed structure and ground state", "method": {"name": "PBE0", "program": "dft", "in_general": "The crystal is relaxed with density functional theory in a plane-wave PAW code, using PBE0, a hybrid functional with a quarter of exact exchange, with spin. DFT starts from a learned potential's guess (PET-MAD or PET-OMat) where that lies near the starting structure, and from the starting structure too where the guess goes far. A few collinear magnetic orders are tried wherever a moment survives, and the relaxation keeps the starting symmetry unless such an order lowers it. All this is at 0 K, for perfectly ordered crystals, without zero-point energy, spin–orbit coupling, a Hubbard U or long-range dispersion forces. Here r²SCAN relaxes each crystal first and searches its magnetic orders. PBE0 then relaxes it again on a coarser k-mesh, and its energy is corrected to the usual mesh by the change that r²SCAN shows between the two. In HSE06, where we tested it, that leaves an error of about 2 meV per atom in an insulator, and up to 20 in a metal. Where both functionals give a crystal no moments and a gap of over 0.15 eV, and r²SCAN shows that the coarser mesh displaces its structure, that is corrected in the same way.", "caveats": ["PBE0 is meant for wide gaps. In our tests, those that it put under 5 eV were 0.5 eV too wide on average, though ZnO's and AgCl's were a little too narrow.", "Spin–orbit coupling, which is left out, may narrow this gap. In our tests on 257 tellurides, pooled over methods from PBE and r²SCAN to hybrids and G₀W₀, it took 0.2 eV off the gap in the median, and up to 0.6."]}, "structure": {"cell": {"a": 6.526, "c": 12.818}, "sites": [["Ag", "4a", 0, 0, 0], ["In", "4b", 0, 0, 0.5], ["Te", "8d", 0.2502, 0.25, 0.125]], "relaxed_in": "PBE0", "starting_structure": "a measured one from the Crystallography Open Database", "before_relaxation": {"space_group": "I-42d", "cell": {"a": 6.467, "c": 12.633}, "sites": [["Ag", "4a", 0, 0, 0], ["In", "4b", 0, 0, 0.5], ["Te", "8d", 0.2618, 0.25, 0.125]]}}, "values": {"volume_Å3_per_atom": 34.12, "density_g_per_cm3": 5.81, "formation_energy_eV_per_atom": -0.433, "band_gap_eV": 1.58, "least_direct_gap_eV": 1.58, "magnetic_order": "none"}, "measured": ["Measured at an unlisted temperature: a = 6.467 Å and c = 12.633 Å (Kasiviswanathan et al., Journal of Materials Science Letters, 1986; COD 1509412). The relaxed volume is 3.3% larger. In the measured cell, the relaxed fractional coordinates put every atom within 0.08 Å of its measured place."], "notes_on_the_results": {"notes": ["Relaxed AgInTe₂: space group I-42d, 8 atoms in the primitive cell, 34.12 Å³ per atom, 5.81 g/cm³", "Neighbours: Ag has 4 Te at 2.81 Å [AgTe₄ tetrahedron]. In has 4 Te at 2.81 Å [InTe₄ tetrahedron]. Te has 2 In at 2.81 Å and 2 Ag at 2.81 Å.", "Formation energy: −0.433 eV per atom, from fcc Ag (space group Fm-3m), tetragonal In (space group I4/mmm) and trigonal Te (space group P3_121).", "Magnetism: no moments. No lower state with moments came from a search in r²SCAN, or from a start with high spins in PBE0.", "r²SCAN had relaxed the crystal to 34.11 Å³ per atom.", "Band gap (PBE0): 1.58 eV, direct, at Γ. Spin–orbit coupling, which is left out, may narrow this gap. In our tests on 257 tellurides, pooled over methods from PBE and r²SCAN to hybrids and G₀W₀, it took 0.2 eV off the gap in the median, and up to 0.6. On this structure r²SCAN's gap is 0.59 eV, and direct. PBE0 is meant for wide gaps. In our tests, those that it put under 5 eV were 0.5 eV too wide on average, though ZnO's and AgCl's were a little too narrow."]}, "run_times": {"this_calculation": ["r²SCAN single point, 5 runs (8 atoms): from 6 s (32 k-points) to 28 s (32 k-points, spin-polarised) on 4 vCPUs, summing to 64 s.", "r²SCAN relaxation (8 atoms, 75 k-points, 4 steps): 35 s on 4 vCPUs (Intel Xeon 6975P-C).", "PBE0 single point, 5 runs (8 atoms): from 33 s (75 k-points) to 1.9 min (32 k-points, spin-polarised) on 16 vCPUs, summing to 4.7 min.", "PBEsol+U single point (8 atoms, 16 k-points, spin-polarised): 6 s on 4 vCPUs (AMD EPYC).", "PBE0 relaxation (8 atoms, 32 k-points, 4 steps): 89 s on 16 vCPUs (AMD EPYC).", "r²SCAN single point with band energies, 2 runs (8 atoms, 75 k-points): 12 s (bands at 3 k-points) and 28 s (bands at 61 k-points) on 4 vCPUs (AMD EPYC).", "Together these used 1.8 vCPU-hours."]}}